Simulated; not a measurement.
{"formula": "Ge3N4", "space_group": "P6_3/m", "property": "relaxed structure and ground state", "method": {"name": "r²SCANh", "program": "dft", "in_general": "The crystal is relaxed with density functional theory in a plane-wave PAW code, using r²SCANh, a hybrid of r²SCAN with a tenth of exact exchange, with spin. DFT starts from a learned potential's guess (PET-MAD or PET-OMat) where that lies near the starting structure, and from the starting structure too where the guess goes far. A few collinear magnetic orders are tried wherever a moment survives, and the relaxation keeps the starting symmetry unless such an order lowers it. All this is at 0 K, for perfectly ordered crystals, without zero-point energy, spin–orbit coupling, a Hubbard U or long-range dispersion forces. Here r²SCAN relaxes each crystal first and searches its magnetic orders. r²SCANh then relaxes it again on a coarser k-mesh, and its energy is corrected to the usual mesh by the change that r²SCAN shows between the two. That leaves an error of about 2 meV per atom in an insulator, and up to 20 in a metal. Where both functionals give a crystal no moments and a gap of over 0.15 eV, and r²SCAN shows that the coarser mesh displaces its structure, that is corrected in the same way."}, "structure": {"cell": {"a": 8.021, "c": 3.072}, "sites": [["Ge", "6h", 0.1716, 0.4062, 0.25], ["N", "2c", "1/3", "2/3", 0.25], ["N", "6h", 0.3305, 0.3024, 0.25]], "relaxed_in": "r²SCANh", "starting_structure": "a calculated one from the Materials Project", "before_relaxation": {"space_group": "P6_3/m", "cell": {"a": 8.051, "c": 3.084}, "sites": [["Ge", "6h", 0.1709, 0.4063, 0.25], ["N", "2c", "1/3", "2/3", 0.25], ["N", "6h", 0.3304, 0.3031, 0.25]]}}, "values": {"volume_Å3_per_atom": 12.23, "density_g_per_cm3": 5.31, "formation_energy_eV_per_atom": -0.178, "band_gap_eV": 3.59, "least_direct_gap_eV": 3.59, "magnetic_order": "none"}, "notes_on_the_results": {"notes": ["Relaxed Ge₃N₄: space group P6_3/m, 14 atoms in the primitive cell, 12.23 Å³ per atom, 5.31 g/cm³", "Neighbours: Ge has 4 N (3 at 1.83 and 1 at 1.84 Å) [GeN₄ tetrahedron, angles 105 to 114°]. N1 has 3 Ge at 1.83 Å. N2 has 3 Ge (2 at 1.83 and 1 at 1.84 Å). The shortest Ge–Ge distance is 3.07 Å.", "Formation energy: −0.178 eV per atom, from Ge (space group Fd-3m) and N₂ molecules.", "Magnetism: no moments.", "r²SCAN had relaxed the crystal to 12.33 Å³ per atom.", "Band gap (r²SCANh): 3.59 eV, direct, at Γ. On this structure r²SCAN's gap is 2.77 eV, and direct."]}, "run_times": {"this_calculation": ["r²SCAN single point, 4 runs (14 atoms): from 4 s (54 k-points) to 11 s (300 k-points) on 4 vCPUs, summing to 30 s.", "r²SCAN relaxation (14 atoms, 72 k-points, 4 steps): 9 s on 4 vCPUs (AMD EPYC).", "r²SCANh relaxation (14 atoms, 54 k-points, 5 steps): 5 s on one H100 GPU.", "r²SCAN single point with band energies, 2 runs (14 atoms, 72 k-points): 5 s (bands at 3 k-points) and 9 s (bands at 68 k-points) on 4 vCPUs (Intel Xeon 6975P-C).", "r²SCANh single point (14 atoms, 72 k-points): 18 s on 16 vCPUs (AMD EPYC).", "Together these used 8.3 vCPU-minutes and 5 s of an H100."]}}